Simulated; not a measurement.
{"fragment": "C2H5", "formula": "C2H5", "covered_by": "(Cp)*, 3 in the cell, or 1.9 a nm²", "abbreviations": {"Cp": "cyclopentadienyl, C5H5"}, "face": "Rh(111)", "about": "Part of a network of reactions for the thermal atomic layer deposition of Rh on itself. The slab was cut from the crystal at rev-vdW-DF2's lattice (a = 3.811 Å), and is 6.6 Å thick, with its lowest 50% of atoms held. In rev-vdW-DF2's tests of this slab with Cl, CO and an adatom, a finer k-mesh than the energies' moved an energy of adsorption by up to 0.01 eV (0.6%), a wider cell (where the site was the same) by 0.04 eV (2.1%), and more held layers by 0.06 eV (3.0%), where the percentages are of those energies' mean size. The clean slab has no moment in rev-vdW-DF2, but r²SCAN+rVV10 has a magnetic state that is 3 meV an atom lower, which isn't used.", "method": "Plane-wave PAW DFT in our DFT code. rev-vdW-DF2 made the structures and vibrations, from starts that learned potentials proposed, and r²SCAN+rVV10, optB88-vdW and RPBE are single points on those structures. optB88-vdW is close kin to rev-vdW-DF2, so their agreement shows little. RPBE has no dispersion, so it binds large fragments too weakly, to the slab and to each other. A star marks what is adsorbed. Energies are electronic, with no zero-point energy unless they say so. PET-MAD ran with D3 dispersion. The slab is Rh100, with its lowest 50 atoms held, in a cell of 1.57 nm² by 25 Å, with a dipole correction. Its k-mesh is 2×2 shifted for structures and 3×3 for energies, which are extrapolated from a Gaussian smearing of 0.2 eV. Each energy had a search for lower electronic states. rev-vdW-DF2's also tested for a magnet, and the other methods have spin only where it found one. In a bond or a structure the slab's atoms are marked (s) and the layer's (l), and z is from the slab's highest atom under the layer alone. Atoms count as bonded within 1.22 times the sum of their covalent radii plus 0.1 Å, and hollows of different stacking aren't told apart. Wavenumbers are with the slab held still, so by the reduced mass the stretch of a bond to one of its atoms is too low, by up to about half where that atom is much the lighter. The layer is held still too, so the stretch of a heavy atom's bond to one of its light atoms can be several times too low. The layer's copies are spectators, and whatever the equation names is added to them. Every structure has that same count, which stay whole on the slab but are arranged anew, and its energy is taken against the layer alone, as its own search arranged it, which needn't be the lowest way. What is added can squeeze the spectators into the rest of a small cell, which can cost more than on a wide face at this coverage. Only a metal atom that is added, bare or in a complex, may bond to spectators, and not if one of its ligands is their like. Any other bond to one counts as another species, and so as another step. Whether such a layer would form, or last at a process's temperature, isn't tested here.", "the_layer_alone_in_rev-vdW-DF2": {"copies_by_their_bonds": {"C to 1 Rh (×5)": 3}}, "known_errors": ["Against 9 binding energies of H, O and small molecules on Ru, Rh and Ir, derived from measurements, the mean absolute error was 0.33 eV (29% of the mean size) in rev-vdW-DF2, 0.49 (43%) in r²SCAN+rVV10, 0.33 (29%) in optB88-vdW and 0.29 (25%) in RPBE. In rev-vdW-DF2, all of them were too strong. RPBE's error is mostly that of NH₃ and two alkanes, which it binds too weakly or not at all. In rev-vdW-DF2, 7 differences between them of over 0.2 eV (0.61 on average) were 25% off, and 100% had the right sign. So rev-vdW-DF2 missed our pass mark (0.2 eV and 25%, with differences under 50% off and 85% right in sign). Trends between faces are barely tested. No measured case had a halogen, a precursor or a large ligand, or was on Mo or a compound.", "That check is of clean faces. Among spectators only two values were checked, water's binding among O on Ru and CO's barrier to burning among O on Rh (with 0.44 of a layer, against the measured 0.5), and the mean absolute error was 0.18 eV (20% of the mean size) in rev-vdW-DF2, 0.33 (37%) in r²SCAN+rVV10, 0.18 (21%) in optB88-vdW and 0.27 (30%) in RPBE. These are too few for a pass.", "A lower arrangement may exist. A fragment that is no step's reactant has seldom had such a start.", "Of 161 random states and tops on covered faces, a search twice as long from another seed found one lower by over 0.1 eV for 29 (18%), by 1.12 eV at most, and only a higher one for 25. It found one for 1 of the 2 that had none.", "In 14 random cases with no spin in the narrower cells, VASP's r²SCAN+rVV10 gave the saddles' heights over their two ends within 0.008 eV of this program's on average (1.0% of their mean size), and 0.04 eV at worst."], "search": "The learned potential PET-MAD relaxed 73 starts, and then 32 changes to the lowest. Some were set aside, as it bonded to a spectator (5 starts); it broke up (2 starts); a spectator broke up (2 starts). Another learned potential relaxed the lowest again. DFT relaxed 4 of the proposed structures.", "reaction": "2 CH4(g) → C2H5* + 1.5 H2(g)", "its_energy_eV": {"covered": {"rev-vdW-DF2": 0.98, "r²SCAN+rVV10": 1.0, "optB88-vdW": 0.9, "RPBE": 1.83, "range": "0.93 eV, 79% of their mean size (0.10 eV without RPBE)", "signs": "agree"}, "clean": {"rev-vdW-DF2": 0.95, "r²SCAN+rVV10": 0.95, "optB88-vdW": 0.91, "RPBE": 1.75}}, "rise_from_the_clean_face_eV": {"rev-vdW-DF2": 0.03, "r²SCAN+rVV10": 0.06, "optB88-vdW": -0.01, "RPBE": 0.08, "range": "0.09 eV, of values near zero (0.07 eV without RPBE)", "signs": "too near zero to tell"}, "in_rev-vdW-DF2": {"bonded": "C to 1 Rh", "bonded_on_the_clean_face": "C to 1 Rh", "bonds_to_the_slab_Å": {"C1–Rh(s)": [2.09]}, "own_bonds_Å": {"C1–H2": 1.1, "C1–H3": 1.1, "C1–C4": 1.52, "C4–H5": 1.11, "C4–H6": 1.11, "C4–H7": 1.11}, "bader_charge_e": -0.15, "bader_charges_e": {"C1": -0.1, "H2": -0.01, "H3": -0.01, "C4": 0.02, "H5": -0.02, "H6": -0.02, "H7": -0.01}, "work_function_eV": {"the_layer_alone": 4.02, "with_it": 3.98}, "wavenumbers_cm-1": "40 68 93 216 245 434 603 859 902 986 1095 1187 1330 1381 1405 1411 2859 2897 2914 2916 2954", "to_the_nearest_spectators_Å": ["H5–H(l) 2.71", "H6–H(l) 2.94", "H5–H(l) 3.63"], "structure_Å": "C1 0.00 0.00 2.09; H2 0.93 -0.53 2.37; H3 -0.86 -0.64 2.37; C4 -0.08 1.36 2.76; H5 -1.01 1.90 2.48; H6 0.77 2.01 2.48; H7 -0.08 1.26 3.86; Rh(s) 0.00 0.02 0.00; H(l) -1.24 4.60 2.37; H(l) 3.36 3.40 2.38; H(l) -4.57 1.20 2.37"}, "notes": ["Some of the clean face's values are from a cell of another width."], "run_times": ["a search for a fragment's layers with the learned potential PET-MAD (160 atoms): 1,438 s on 16 vCPUs (AMD EPYC).", "anneals by molecular dynamics, and relaxations with a learned potential, and not DFT (130 atoms): 100 s on one shared H100.", "relaxations with a learned potential, and not DFT, 2 runs (130 to 137 atoms): 1 to 2 s each on one shared H100.", "rev-vdW-DF2 relaxation of a slab in our DFT code, 8 runs (130 to 137 atoms): 118 to 439 s each on 16 vCPUs (AMD EPYC, Intel Xeon).", "rev-vdW-DF2 single point on a slab in our DFT code, with a search for lower electronic states, 3 runs (130 to 137 atoms): 117 to 3,409 s each on 16 vCPUs (AMD EPYC, Intel Xeon).", "a search for a fragment's poses with the learned potential PET-MAD (107 atoms): 349 s on 16 vCPUs (AMD EPYC).", "a search for a fragment's poses among spectators with the learned potential PET-MAD (137 atoms): 409 s on 16 vCPUs (AMD EPYC).", "r²SCAN+rVV10 single point on a slab in our DFT code, with a search for lower electronic states, 2 runs (130 to 137 atoms): 287 to 448 s each on 16 vCPUs (AMD EPYC).", "optB88-vdW single point on a slab in our DFT code, with a search for lower electronic states, 2 runs (130 to 137 atoms): 89 to 119 s each on 16 vCPUs (AMD EPYC).", "RPBE single point on a slab in our DFT code, with a search for lower electronic states, 2 runs (130 to 137 atoms): 79 to 108 s each on 16 vCPUs (AMD EPYC).", "rev-vdW-DF2 force constants of an adsorbate by finite differences in our DFT code, 2 runs (137 atoms): 670 to 1,371 s each on 16 vCPUs (AMD EPYC, Intel Xeon)."]}